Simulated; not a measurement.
{"formula": "KH4Cl5", "space_group": "I4_1/a", "property": "refractive index and optical absorption", "method": {"name": "r²SCAN by independent particles, moved to HSE06's gap, without excitons, local fields, phonons or spin–orbit coupling", "program": "dft", "known_error": "In our tests on 54 crystals with direct gaps over 1.2 eV, it missed the refractive index measured below the gap by 3% on average, while Abbe numbers were about a quarter too high, and absorption near the edge was often only half the measured."}, "notes": ["The onsets rest on HSE06's gap, which is too narrow in such halides, and leave out excitons, which lower a real edge and so take back part of that error. In our tests on five, that gap lay from 1.5 eV under the measured edge of absorption to 0.3 above it.", "The remaining notes are on the crystal's structure and ground state.", "The gap of a halide in r²SCAN is typically 25 to 35% too narrow, by our tests."], "structure": {"origin_choice": 2, "cell": {"a": 7.843, "c": 15.963}, "sites": [["K", "4a", 0, 0.25, 0.125], ["H", "16f", 0.1258, 0.0811, 0.6899], ["Cl", "4b", 0, 0.25, 0.625], ["Cl", "16f", 0.2156, 0.0338, 0.9834]], "relaxed_in": "r²SCAN", "starting_structure": "a guess, made by putting other elements into another crystal's structure, and relaxing or resizing it with learned potentials"}, "values": {"refractive_index_at_long_wavelengths": 1.52, "electronic_permittivity": 2.3, "refractive_index_at_589_nm": 1.53, "refractive_index_at_589_nm_by_polarisation": {"across c": 1.54, "along c": 1.52}, "birefringence_at_long_wavelengths": 0.026, "birefringence_at_589_nm": 0.028, "abbe_number": 48, "onset_of_direct_absorption_at_1_per_μm_eV": 7.21, "onset_above_band_gap_eV": 0.24, "onset_of_direct_absorption_at_10_per_μm_eV": 7.77, "direct_absorption_at_589_nm_per_μm": 0, "efficiency_of_an_ideal_solar_cell_0.5_μm_thick_by_direct_absorption_percent": 0.0}, "ground_state": {"method": "r²SCAN", "program": "dft", "energy_above_hull_meV_per_atom": 6, "magnetic_order": "none"}, "notes_on_the_results": {"notes": ["Every transition is moved up by 0.61 eV, which makes the least direct gap 7.11 eV, as in HSE06. The band gap in HSE06 is 6.97 eV, and without phonons nothing is absorbed between the two.", "The transition across r²SCAN's least direct gap, at Γ, is forbidden or nearly so: its Kane energy 2|p|²/m is under 0.01 eV. The first transition at that point whose mean Kane energy is 1 eV or more lies 0.09 eV higher.", "The polarisations' onsets lie close together: their spread, from where one reaches 1 per μm to where all do, is 0.01 eV.", "Up to 14 eV, the mean ε₂, smoothed by 0.1 eV, has peaks of 4.7 at 8.8 eV, 2.4 at 11.0 eV and 2.8 at 12.6 eV."]}, "run_times": {"this_property": ["HSE06 single point with band energies (20 atoms, 16 k-points, bands at 3 k-points): 23 s on 16 vCPUs (Intel Xeon).", "r²SCAN single point with independent-particle optics (20 atoms, 32 k-points, 145 bands, k·p interpolation between the k-points): 45 s on 4 vCPUs (Intel Xeon).", "r²SCAN single point with independent-particle optics (20 atoms, 32 k-points, 1 k-point for the optics, 57 empty bands): 20 s on 4 vCPUs (Intel Xeon).", "Together these used 10 vCPU-minutes."]}}